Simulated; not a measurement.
{"formula": "MnTeSe", "space_group": "P3m1", "property": "relaxed structure and formation energy", "method": {"name": "r²SCAN+rVV10", "program": "dft", "known_error": "On layered crystals in our tests, it missed measured formation enthalpies by 0.08 eV per atom and volumes by 1.9% on average. Its competing phases and elements may have used one too. Put on one zero, their energies agreed within 0.13 meV per atom in nine of ten, but about one magnetic run in fifty ended in another state."}, "notes": ["A learned potential took the relaxation's first steps, and DFT finished it. No distortion of lower symmetry was looked for, except any that an order of spins or orbitals brings, so the crystal may be unstable against one.", "The values with spin–orbit coupling rest on a further run, with no atom moved and the spins started along c. All the others leave it out.", "The hull is built from a list of measured and predicted phases of these elements, in the same method. Most of those were relaxed by a learned potential and then loosely by DFT, which in a few left the potential's cell as it was.", "In our tests the cohesive energies of 22 transition metals missed by 0.4 eV per atom on average, and a compound carries its elements' errors in proportion.", "The states at the Fermi level are averaged over about 0.1 eV.", "Our list of phases has no other structure of this formula, so none was compared.", "Without a U, r²SCAN+rVV10 can turn an insulating sulfide or selenide with moments into a metal, as r²SCAN did GaV₄S₈ in our tests, though most such metals had no gap in HSE06 either.", "r²SCAN+rVV10 can give a metal moments that are too large, or that the real one lacks, and can choose the wrong order.", "r²SCAN's large moments on Mn made several metals' volumes over 5% too large in our tests."], "values": {"formation_energy_eV_per_atom": -0.542, "energy_above_hull_meV_per_atom": 78, "cohesive_energy_eV_per_atom": 3.43, "band_gap_eV": 0.0, "states_at_fermi_level_per_eV_per_atom": 0.36, "unenhanced_sommerfeld_coefficient_mJ_per_K2_per_mol_of_atoms": 0.85, "density_g_per_cm3": 6.18, "volume_Å3_per_atom": 23.43, "magnetic_order": "ferromagnetic", "kind_of_order_is_decided_in_this_method": true, "net_moment_μB_per_formula_unit": 3.09, "formation_energy_with_spin_orbit_eV_per_atom": -0.545, "band_gap_with_spin_orbit_eV": 0.0, "states_at_fermi_level_with_spin_orbit_per_eV_per_atom": 0.35, "dimensions_of_bonding": 2, "is_polar": true, "nearest_neighbours_Å": {"Mn–Se": 2.51, "Mn–Te": 2.7}, "neighbours": {"Mn": "3 Se at 2.51 Å and 3 Te at 2.70 Å [MnSe₃Te₃ octahedron, angles 88 to 96°]", "Te": "3 Mn at 2.70 Å", "Se": "3 Mn at 2.51 Å"}, "shortest_distances_of_other_pairs_Å": {"Mn–Mn": 3.75}, "lowest_mixture_of_other_formulas": [{"formula": "MnSe", "space_group": "P6_3/mmc", "share_of_atoms": 0.667, "formation_energy_eV_per_atom": -0.93, "structure_is_from": "the Materials Project"}, {"formula": "Te", "share_of_atoms": 0.333}], "energy_above_that_mixture_meV_per_atom": 78}, "structure": {"cell": {"a": 3.745, "c": 5.786}, "sites": [["Mn", "1a", 0, 0, 0], ["Te", "1b", "1/3", "2/3", 0.2789], ["Se", "1c", "2/3", "1/3", 0.7785]], "relaxed_in": "r²SCAN+rVV10", "before_relaxation": {"source": "a calculated one from the Alexandria database", "space_group": "P3m1", "cell": {"a": 3.665, "c": 6.33}, "sites": [["Mn", "1a", 0, 0, 0], ["Te", "1b", "1/3", "2/3", 0.2648], ["Se", "1c", "2/3", "1/3", 0.7929]]}}, "notes_on_the_results": {"notes": ["Through its 3 Te and 3 Se, Mn shares edges with 6 Mn.", "The strongest bonds, judged by their lengths, form layers, and the shortest contact between those is Te–Se at 3.61 Å.", "The formation energy is relative to antiferromagnetic δ-Mn (lower in r²SCAN+rVV10 than its usual form), trigonal Te and trigonal Se."]}, "run_times": {"relaxation_and_ground_state": ["The learned potential PET-OMat, first guess at the structure, which DFT may not use (3 atoms): 7 s on 4 vCPUs (Intel Xeon).", "r²SCAN+rVV10 single point, 7 runs (spin-polarised): from 8 s (3 atoms, 196 k-points) to 11 s (6 atoms, 225 k-points, light settings) on 4 vCPUs (AMD EPYC), summing to 67 s.", "r²SCAN+rVV10 single point, 7 runs (spin-polarised, light settings): from 8 s (6 atoms, 288 k-points) to 15 s (12 atoms, 144 k-points) on 16 vCPUs (AMD EPYC), summing to 71 s.", "r²SCAN+rVV10 relaxation, 4 runs (spin-polarised): from 14 s (6 atoms, 400 k-points, 6 steps) to 37 s (3 atoms, 3,600 k-points, 6 steps) on 16 vCPUs, summing to 86 s.", "r²SCAN+rVV10 single point with band energies (3 atoms, 3,600 k-points, bands at 352 k-points, spin-polarised): 20 s on 16 vCPUs (AMD EPYC).", "r²SCAN+rVV10 single point with density of states (3 atoms, 2,250 k-points, spin-polarised): 15 s on 16 vCPUs (AMD EPYC).", "r²SCAN+rVV10+SOC single point with density of states (3 atoms, 2,250 k-points): 87 s on 16 vCPUs (AMD EPYC).", "Together these used 79 vCPU-minutes."]}}